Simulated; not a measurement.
{"formula": "Zr2Co3Ni4", "space_group": "Fmmm", "property": "magnetic moments under pressure", "method": {"name": "r²SCAN, from cells of slightly less and more volume with the shape and atoms relaxed, at 0 K", "program": "dft", "known_error": "In our tests of r²SCAN on three strongly magnetic metals, the net moment's fall with pressure was within 12% of the measured one in two of them, but three times too small in YFe₂, and in 29 crystals whose d ln m/d ln V was 1 or more, another meta-GGA found no magnetic order in half, and typically differed by a factor of two in the rest."}, "notes": ["The remaining notes are on the crystal's structure and ground state.", "r²SCAN puts the magnetic metals Cr, Fe and Co too low in energy beside many of their compounds, so one that has been made can seem unstable, most of all where that element is among its competing phases.", "r²SCAN can give a metal moments that are too large, or that the real one lacks, and can choose the wrong order."], "caution": "Some of these results are doubtful; see the notes after them.", "values": {"log_moment_slope_with_log_volume": 1.2, "hydrostatic_bulk_modulus_GPa": 184}, "structure": {"cell": {"a": 4.593, "b": 8.238, "c": 12.201}, "sites": [["Zr", "8i", 0, 0, 0.3629], ["Co", "4a", 0, 0, 0], ["Co", "8e", 0.25, 0.25, 0], ["Ni", "16m", 0, 0.166, 0.1722]], "relaxed_in": "r²SCAN", "starting_structure": "a calculated one from the Alexandria database"}, "ground_state": {"method": "r²SCAN", "program": "dft", "energy_above_hull_meV_per_atom": 14, "magnetic_order": "ferromagnetic", "kind_of_order_is_decided_in_this_method": false}, "notes_on_the_results": {"notes": ["With 2% less and more volume (steps of 0.02 in ln V), and the shape and atoms relaxed, in the same magnetic order, the pressure changes by +3.85 and −3.52 GPa, which is a bulk modulus of 184 GPa. Each 1% of volume changes a by 0.34%, b by 0.30% and c by 0.36%.", "The integral of the spin density's size, which is 0.75 μB per atom, changes by −2.43% when squeezed and by +2.38% when stretched, so d ln m/d ln V is 1.20. The net moment changes by −0.084 and +0.082 μB per formula unit.", "Its elastic constants didn't settle whether the structure is mechanically stable, and these results are for it with its symmetry kept.", "The remaining notes are on the crystal's structure and ground state.", "The magnetic order is undecided, since the lowest states are too close to rank with confidence."]}, "run_times": {"this_property": ["r²SCAN relaxation in a fixed cell, 6 runs (9 atoms, 768 k-points, spin-polarised): from 16 s (2 steps) to 58 s (4 steps) on 16 vCPUs, summing to 4.2 min."]}}